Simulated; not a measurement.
{"formula": "Ag2CuNpO6", "space_group": "C2/m", "property": "relaxed structure and formation energy", "method": {"name": "r²SCAN+U (U = 3 eV on Cu)", "program": "dft", "known_error": "On oxides, oxysalts and halides of mono- and divalent Cu in our tests, each left out of the fit of its elements' energies, it missed measured formation enthalpies by 0.02 eV per atom on average."}, "notes": ["A learned potential took the relaxation's first steps, and DFT finished it. No distortion of lower symmetry was looked for, except any that an order of spins or orbitals brings, so the crystal may be unstable against one.", "The values with spin–orbit coupling rest on a further run, with no atom moved and the spins started along c. All the others leave it out. With Pa to Cm we haven't tested the coupling's effect on the formation energy against measurement, and it can differ much between functionals and between programs.", "The hull is built from a list of measured and predicted phases of these elements, in the same method. Most of those were relaxed by a learned potential and then loosely by DFT, which in a few left the potential's cell as it was.", "The energies of the metals with a U, and of O₂, F₂ and Cl₂, each have a shift that is fitted to measured formation enthalpies.", "The states at the Fermi level are averaged over about 0.1 eV.", "A label such as O1 counts that element's sites, in the structure's order.", "The formation energy is relative to fcc Ag, Cu's fitted energy, α-Np and O₂'s fitted energy.", "Our list of phases has no other structure of this formula, so none was compared.", "Neptunium has no stable isotope, so this crystal is radioactive.", "r²SCAN+U can choose the wrong magnetic order, or give one to a crystal that really has none."], "caution": "Some of these results are doubtful; see the notes after them.", "values": {"formation_energy_eV_per_atom": -1.416, "energy_above_hull_meV_per_atom": 78, "band_gap_eV": 0.0, "states_at_fermi_level_per_eV_per_atom": 0.27, "unenhanced_sommerfeld_coefficient_mJ_per_K2_per_mol_of_atoms": 0.63, "density_g_per_cm3": 7.7, "volume_Å3_per_atom": 13.2, "magnetic_order": "ferrimagnetic", "kind_of_order_is_decided_in_this_method": false, "net_moment_μB_per_formula_unit": 0.05, "formation_energy_with_spin_orbit_eV_per_atom": -1.451, "band_gap_with_spin_orbit_eV": 0.0, "states_at_fermi_level_with_spin_orbit_per_eV_per_atom": 0.3, "dimensions_of_bonding": 3, "is_polar": false, "nearest_neighbours_Å": {"Cu–O": 1.86, "Np–O": 1.86, "Ag–O": 2.22}, "neighbours": {"Ag": "8 O (5 at 2.22 to 2.51 and 3 at 2.97 to 3.04 Å) [2 more O at 3.56 Å]", "Cu": "4 O at 1.86 Å [CuO₄ square]", "Np": "6 O (2 at 1.86 and 4 at 2.12 Å, the nearest two 180° apart) [NpO₆ octahedron, uneven bonds]", "O1": "1 Np at 1.86 Å and 4 Ag (1 at 2.22, 2 at 2.97 and 1 at 3.04 Å)", "O2": "1 Cu at 1.86 Å, 1 Np at 2.12 Å and 2 Ag at 2.33 and 2.51 Å"}, "shortest_distances_of_other_pairs_Å": {"Ag–Cu": 3.24, "Ag–Np": 3.35, "Ag–Ag": 3.42, "Cu–Np": 3.7}, "lowest_mixture_of_other_formulas": [{"formula": "CuNpO4", "space_group": "P2_1/c", "share_of_atoms": 0.6, "formation_energy_eV_per_atom": -2.336, "structure_is_from": "Alexandria"}, {"formula": "AgO", "space_group": "P2_1/c", "share_of_atoms": 0.4, "formation_energy_eV_per_atom": -0.23, "structure_is_from": "the Materials Project"}], "energy_above_that_mixture_meV_per_atom": 78}, "structure": {"cell": {"a": 10.691, "b": 5.526, "c": 4.916, "beta": 114.63}, "sites": [["Ag", "4i", 0.2314, 0, 0.685], ["Cu", "2a", 0, 0, 0], ["Np", "2d", 0, 0.5, 0.5], ["O", "4i", 0.3273, 0, 0.1827], ["O", "8j", 0.0756, 0.2319, 0.2971]], "relaxed_in": "r²SCAN+U (U = 3 eV on Cu)", "before_relaxation": {"source": "a calculated one from the Alexandria database", "space_group": "C2/m", "cell": {"a": 11.053, "b": 5.561, "c": 4.961, "beta": 114.86}, "sites": [["Ag", "4i", 0.2341, 0, 0.6826], ["Cu", "2a", 0, 0, 0], ["Np", "2d", 0, 0.5, 0.5], ["O", "4i", 0.3301, 0, 0.1785], ["O", "8j", 0.0737, 0.2318, 0.2991]]}}, "notes_on_the_results": {"notes": ["Through its 8 O, Ag shares faces with 2 Ag and 1 Np, edges with 2 Ag, 1 Cu and 2 Np, and corners with 4 Ag, 2 Cu and 1 Np. Through its 4 O, Cu shares edges with 2 Ag, and corners with 4 Ag and 4 Np. Through its 6 O, Np shares faces with 2 Ag, edges with 4 Ag, and corners with 2 Ag and 4 Cu.", "The magnetic order is undecided, since the lowest states are too close to rank with confidence.", "Occupations of the d shells' natural orbitals, out of 1 for each spin, with U = 3 eV on Cu: Cu, majority 0.99 × 3, 0.98, 0.78 and minority 0.99 × 3, 0.97, 0.55.", "The electrons with a U may settle in several states, and this is the lowest that a search found in this cell.", "It has no gap, as the valence and conduction bands overlap, by at least 0.42 eV.", "With spin–orbit coupling it has no gap, as the valence and conduction bands, of both spins together, overlap by at least 0.37 eV. Without it there is none, as they overlap by at least 0.42 eV. The two overlaps come from different k-points, so a change in them needn't all be the coupling's.", "The crystal comes out as a metal with its U, which suits insulators: a U favours moments, and an order of charges or orbitals that would open a gap can be missed."]}, "run_times": {"relaxation_and_ground_state": ["The learned potential PET-OMat, first guess at the structure, which DFT may not use (10 atoms): 8 s on 4 vCPUs (Intel Xeon).", "r²SCAN+U single point, 8 runs (10 atoms): from 16 s (48 k-points, spin-polarised, light settings) to 4.4 min (216 k-points, spin-polarised, light settings) on 4 vCPUs (Intel Xeon), summing to 12 min.", "r²SCAN+U single point, 12 runs: from 26 s (10 atoms, 240 k-points, spin-polarised, light settings) to 3.0 min (20 atoms, 120 k-points, spin-polarised, light settings) on 16 vCPUs, summing to 17 min.", "r²SCAN+U relaxation, 2 runs (10 atoms, 300 k-points): 43 s (6 steps) and 3.5 min (spin-polarised, 9 steps) on 16 vCPUs (Intel Xeon).", "r²SCAN+U search for the lowest filling of the orbitals (10 atoms, 24 k-points, spin-polarised, light settings): 68 s on 4 vCPUs (Intel Xeon).", "r²SCAN+U single point with band energies, 5 runs (10 atoms, 720 k-points, spin-polarised): from 51 s (bands at 9 k-points) to 2.0 min (bands at 468 k-points) on 16 vCPUs (Intel Xeon), summing to 7.2 min.", "r²SCAN+U single point with density of states (10 atoms, 147 k-points, 1,176-point k-mesh for the density of states, spin-polarised): 45 s on 16 vCPUs (Intel Xeon).", "r²SCAN+U+SOC single point with density of states (10 atoms, 147 k-points, 1,176-point k-mesh for the density of states): 3.7 min on 16 vCPUs (Intel Xeon).", "r²SCAN+U+SOC single point with band energies (10 atoms, 147 k-points, bands at 16 k-points): 83 s on 16 vCPUs (Intel Xeon).", "Together these used 10 vCPU-hours."]}}